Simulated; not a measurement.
{"formula": "CuZnAl2", "space_group": "R-3m", "property": "plasma frequency and Fermi velocity", "method": {"name": "r²SCAN", "program": "The DFT code and BoltzTraP2 26.3.1", "known_error": "In our tests on 28 metals, its plasma frequencies missed the measured ones by 13% in the median and were mostly too high, most of all in the magnets Fe and FeSn, at 1.7 and 2.6 times the measured."}, "notes": ["BoltzTraP2 interpolated the bands from 3000 irreducible k-points. The sums over the Fermi surface are at 300 K, without spin–orbit coupling. The plasma frequency is Drude's, unscreened. All electrons are taken to have one mean free path λ, which isn't calculated. Correlations that make electrons heavier are left out."], "values": {"plasma_frequency_eV": 7.78, "rms_fermi_velocity_1e5_m_per_s": 10.9, "resistivity_times_mean_free_path_1e-16_ohm_m2": 9.44, "lowest_plasma_frequency_eV": 5.89, "highest_plasma_frequency_eV": 8.57, "resistivity_times_mean_free_path_along_best_axis_1e-16_ohm_m2": 8.13, "resistivity_times_mean_free_path_along_worst_axis_1e-16_ohm_m2": 13.9}, "structure": {"cell": {"a": 2.832, "c": 24.777}, "sites": [["Cu", "3a", 0, 0, 0], ["Zn", "3b", 0, 0, 0.5], ["Al", "6c", 0, 0, 0.2541]], "relaxed_in": "r²SCAN", "starting_structure": "a calculated one from the Alexandria database"}, "ground_state": {"method": "r²SCAN", "program": "dft", "energy_above_hull_meV_per_atom": 107, "magnetic_order": "none"}, "notes_on_the_results": {"notes": ["The plasma frequency is 8.57 eV in the ab plane and 5.89 along c, with a root mean square of 7.78. On their own k-mesh, these sums have 0.28 states per eV and atom at the Fermi level.", "The resistivity times λ is 8.13 × 10⁻¹⁶ Ω m² in the ab plane and 13.9 along c, with a harmonic mean of 9.44."]}, "run_times": {"this_property": ["r²SCAN single point with band energies, 5 runs (4 atoms, 784 k-points): from 7 s (bands at 140 k-points) to 10 s (bands at 320 k-points) on 4 vCPUs (AMD EPYC), summing to 43 s.", "r²SCAN single point with band energies, 3 runs (4 atoms, 784 k-points): from 7 s (bands at 1,064 k-points) to 8 s (bands at 1,500 k-points) on 16 vCPUs (AMD EPYC), summing to 22 s.", "BoltzTraP2, band interpolation and Boltzmann transport, 4 runs (4 atoms, 4 bands): from 9 s (140 irreducible k-points) to 60 s (3,000 irreducible k-points) on 4 vCPUs (AMD EPYC), summing to 92 s.", "Together these used 15 vCPU-minutes."]}}